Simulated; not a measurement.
{"formula": "CaPd3Rh4O12", "space_group": "Im-3", "property": "plasma frequency and Fermi velocity", "method": {"name": "r²SCAN", "program": "The DFT code and BoltzTraP2 26.3.1", "known_error": "In our tests on 28 metals, its plasma frequencies missed the measured ones by 13% in the median and were mostly too high, most of all in the magnets Fe and FeSn, at 1.7 and 2.6 times the measured."}, "notes": ["BoltzTraP2 interpolated the bands from 2807 irreducible k-points. The sums over the Fermi surface are at 300 K, without spin–orbit coupling. The plasma frequency is Drude's, unscreened. All electrons are taken to have one mean free path λ, which isn't calculated. Correlations that make electrons heavier are left out.", "These are the figures of the magnetic order that is given, and can change much with that order.", "The remaining notes are on the crystal's structure and ground state.", "Without a U, r²SCAN can turn an insulating oxide or halide with moments into a metal.", "r²SCAN can give a metal moments that are too large, or that the real one lacks, and can choose the wrong order."], "structure": {"cell": {"a": 7.52}, "sites": [["Ca", "2a", 0, 0, 0], ["Pd", "6b", 0, 0.5, 0.5], ["Rh", "8c", 0.25, 0.25, 0.25], ["O", "24g", 0, 0.1751, 0.302]], "relaxed_in": "r²SCAN", "starting_structure": "a calculated one from the Alexandria database"}, "values": {"plasma_frequency_eV": 1.51, "rms_fermi_velocity_1e5_m_per_s": 1.31, "resistivity_times_mean_free_path_1e-16_ohm_m2": 31.9, "spin_polarisation_of_current_percent": -61}, "ground_state": {"method": "r²SCAN", "program": "dft", "energy_above_hull_meV_per_atom": 73, "magnetic_order": "ferromagnetic"}, "notes_on_the_results": {"notes": ["The mean plasma frequency is 0.66 eV for the majority spin and 1.35 eV for the minority spin, which add in squares. In these sums the two spins have 0.07 and 0.47 states per eV and atom, with root-mean-square velocities of 1.62 and 1.26 × 10⁵ m/s. With one relaxation time, the current's spin polarisation is 61%, in favour of the minority spin."]}, "run_times": {"this_property": ["r²SCAN single point with band energies, 17 runs (20 atoms, 8×8×8 k-mesh, spin-polarised): from 13 s (bands at 24 k-points) to 2.0 min (bands at 320 k-points) on 16 vCPUs, summing to 16 min.", "BoltzTraP2, band interpolation and Boltzmann transport, 6 runs (20 atoms): from 4 s (18 bands, 24 irreducible k-points) to 79 s (19 bands, 2,807 irreducible k-points) on 4 vCPUs (AMD EPYC), summing to 1.9 min.", "Together these used 4.5 vCPU-hours."]}}